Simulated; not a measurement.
{"formula": "Ba3Pd4Sb4", "space_group": "Pmmm", "property": "electric field gradients and quadrupole couplings", "method": {"name": "r²SCAN+rVV10", "program": "our DFT code", "known_error": "In our tests on 74 crystals, 83 quadrupole couplings of various elements lay typically 10% from the measured ones, and within 25% four times in five, though small ones can be far off."}, "notes": ["The gradients are for atoms at rest. Vzz is the tensor's principal value of largest size. A coupling is the size of eQVzz/h, for the isotope's tabulated quadrupole moment Q (Stone, IAEA, INDC(NDS)-0833, 2021). A site's number counts its element's sites in the structure's order.", "Spin–orbit coupling is left out, which can move the gradients at and beside Sb. In our tests it moved some heavy elements' by next to nothing, and Bi's in Bi₂Se₃ by over half."], "caution": "Some of these results are doubtful; see the notes after them.", "values": {"sites": {"Ba1": {"Vzz_1e21_V_per_m2": 1.97, "asymmetry": 0.94, "isotope": "137Ba", "quadrupole_coupling_size_MHz": 11.3, "highest_NQR_line_MHz": 6.4}, "Ba2": {"Vzz_1e21_V_per_m2": 3.49, "asymmetry": 0.05, "isotope": "137Ba", "quadrupole_coupling_size_MHz": 19.9, "highest_NQR_line_MHz": 9.97}, "Pd1": {"Vzz_1e21_V_per_m2": 3.2, "asymmetry": 0.17, "isotope": "105Pd", "quadrupole_coupling_size_MHz": 51.1, "highest_NQR_line_MHz": 15.2}, "Pd2": {"Vzz_1e21_V_per_m2": 3.51, "asymmetry": 0.12, "isotope": "105Pd", "quadrupole_coupling_size_MHz": 56.1, "highest_NQR_line_MHz": 16.8}, "Pd3": {"Vzz_1e21_V_per_m2": 9.93, "asymmetry": 0.59, "isotope": "105Pd", "quadrupole_coupling_size_MHz": 159, "highest_NQR_line_MHz": 44.9}, "Sb1": {"Vzz_1e21_V_per_m2": 12.8, "asymmetry": 0.15, "Vzz_axis": "along c (towards a neighbouring Pd)", "isotope": "121Sb", "quadrupole_coupling_size_MHz": 168, "highest_NQR_line_MHz": 50.0}, "Sb2": {"Vzz_1e21_V_per_m2": 32.5, "asymmetry": 0.27, "Vzz_axis": "along c (towards a neighbouring Sb)", "isotope": "121Sb", "quadrupole_coupling_size_MHz": 426, "highest_NQR_line_MHz": 126}}}, "structure": {"cell": {"a": 4.688, "b": 4.688, "c": 13.531}, "sites": [["Ba", "1a", 0, 0, 0], ["Ba", "2r", 0, 0.5, 0.3027], ["Pd", "1c", 0, 0, 0.5], ["Pd", "1h", 0.5, 0.5, 0.5], ["Pd", "2s", 0.5, 0, 0.1934], ["Sb", "2s", 0.5, 0, 0.3898], ["Sb", "2t", 0.5, 0.5, 0.1079]], "relaxed_in": "r²SCAN+rVV10", "starting_structure": "a calculated one from the Open Quantum Materials Database"}, "ground_state": {"method": "r²SCAN+rVV10", "program": "our DFT code", "energy_above_hull_meV_per_atom": 17, "magnetic_order": "none"}, "notes_on_the_results": {"notes": ["By Löwdin's projections, Sb1's p orbital along the axis of Vzz holds 1.06 electrons, and the two across it 1.23 each on average; Sb2's p orbital along the axis of Vzz holds 0.97 electrons, and the two across it 1.32 each on average. These counts move charge from anions to cations, so they compare only between sites with like neighbours, and to about 0.03 electron. In our tests such counts followed large changes of a gradient, but not always those of about 10%.", "The gradient at Pd1, Pd2 and Pd3 is what is left of large parts that cancel. In our repeats of gradients over 0.3 × 10²¹ V/m² that passed our other checks, our DFT code's and VASP's sizes differed by over a quarter at 3 of 36 sites of Pd and 12 of 55 of Pt.", "At Ba1, Ba2, Pd1, Pd2 and Pd3, a coarser mesh of k-points may change the gradient by up to a quarter, or by 0.04 × 10²¹ V/m² where it is small.", "Where the asymmetry is near 1, Vzz's sign and axis say little.", "The remaining notes are on the crystal's structure and ground state.", "The crystal lies 17 meV per atom above another structure of this formula, one from Alexandria in space group C2/m."]}, "run_times": {"this_property": ["Our DFT code, r²SCAN+rVV10 single point with electric field gradients, 2 runs (11 atoms): 17 s (324 k-points) and 24 s (600 k-points) on 16 vCPUs (Intel Xeon).", "Our DFT code, r²SCAN+rVV10 single point (11 atoms, 324 k-points): 26 s on 16 vCPUs (Intel Xeon).", "Together these used 18 vCPU-minutes."]}}